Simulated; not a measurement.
{"formula": "CaAlSi", "space_group": "P-6m2", "property": "phonon spectrum", "method": {"name": "harmonic phonons by finite displacements in r²SCAN", "program": "The DFT code for the forces and phonopy 4.13 for the interpolation, with our own scripts for the force constants and sums", "known_error": "In our tests on crystals that r²SCAN makes metals without moments, the entropy at 298 K was typically 2% from the measured one and at worst 13% too low (13 crystals), the highest optical frequency at Γ, without any longitudinal shift, typically 4% and at worst 14% (14), and the zone's boundary wasn't tested."}, "notes": ["The force constants are from frozen waves at 12 distinct wavevectors, on a superlattice that is at least 16 Å across.", "The electrons are smeared by 0.15 eV, which weakens any anomaly that comes from the Fermi surface.", "The sums over the modes are given whether or not the crystal survives to each temperature, and leave out anharmonicity, thermal expansion and the electrons' part.", "The k-points can move a metal's low modes far: in our tests a denser mesh raised one by half in one metal, and made a large imaginary one real in another.", "An instability that the Fermi surface causes between the calculated wavevectors could be missed, as could a weak one to a uniform strain.", "The Debye temperature is that of a Debye spectrum with the same mean frequency, and can lie far from the usual one, which rests on the sound waves.", "The dispersion's lines are in the reciprocal axes of the conventional cell, and run from Γ up to the wave that doubles the primitive cell. A point with * is interpolated, which is least sure for the lowest branches, and can make a real mode imaginary."], "values": {"has_imaginary_modes": false, "highest_frequency_cm-1": 459, "optical_frequencies_at_gamma_cm-1": [119, 195, 195, 218, 457, 457], "frequencies_at_zone_boundary_cm-1": {"L": [59, 136, 159, 159, 172, 180, 331, 382, 437], "A": [80, 127, 127, 152, 152, 158, 182, 459, 459], "M": [121, 131, 146, 154, 172, 194, 331, 376, 440]}, "dispersion_cm-1": {"(ζ, 0, 0)": {"ζ = 0": [0, 0, 0, 119, 195, 195, 218, 457, 457], "ζ = 1/8*": [47, 49, 88, 119, 193, 197, 216, 451, 454], "ζ = 1/4": [88, 91, 123, 145, 188, 209, 227, 431, 447], "ζ = 3/8*": [115, 120, 134, 154, 178, 200, 290, 402, 442], "ζ = 1/2": [121, 131, 146, 154, 172, 194, 331, 376, 440]}, "(ζ, ζ, 0)": {"ζ = 0": [0, 0, 0, 119, 195, 195, 218, 457, 457], "ζ = 1/6*": [100, 111, 126, 149, 191, 207, 237, 422, 445], "ζ = 1/4": [130, 145, 145, 153, 194, 194, 295, 381, 440], "ζ = 1/3*": [139, 151, 155, 165, 180, 201, 322, 350, 439], "ζ = 1/2": [121, 131, 146, 154, 172, 194, 331, 376, 440]}, "(0, 0, ζ)": {"ζ = 0": [0, 0, 0, 119, 195, 195, 218, 457, 457], "ζ = 1/8*": [38, 38, 49, 111, 191, 191, 216, 457, 457], "ζ = 1/4": [75, 75, 77, 109, 181, 181, 209, 457, 457], "ζ = 3/8*": [78, 107, 107, 138, 166, 166, 196, 458, 458], "ζ = 1/2": [80, 127, 127, 152, 152, 158, 182, 459, 459]}}, "density_of_states": {"bin_width_cm-1": 25, "percent_of_modes": [0, 0, 6, 4, 9, 13, 18, 15, 5, 1, 1, 2, 4, 1, 2, 4, 3, 12, 2]}, "mean_frequency_cm-1": 221, "mean_frequency_by_element_cm-1": {"Ca": 159, "Al": 252, "Si": 253}, "debye_temperature_of_the_mean_frequency_K": 425, "widest_gap_cm-1": 16, "branch_groups": [{"branches": 7, "range_cm-1": [0, 332], "kinetic_energy_percent": {"Ca": 43, "Si": 30, "Al": 27}}, {"branches": 2, "range_cm-1": [348, 459], "kinetic_energy_percent": {"Al": 54, "Si": 45}}], "zero_point_energy_meV_per_atom": 41.2, "vibrational_free_energy_meV_per_atom": {"50 K": 41, "100 K": 38, "200 K": 23, "298 K": -2, "600 K": -119, "1000 K": -333}, "vibrational_entropy_J_per_K_mol_atoms": {"50 K": 2.2, "100 K": 8.5, "200 K": 20.0, "298 K": 28.4, "600 K": 44.8, "1000 K": 57.3}, "isochoric_heat_capacity_J_per_K_mol_atoms": {"50 K": 5.3, "100 K": 13.0, "200 K": 19.8, "298 K": 22.3, "600 K": 24.2, "1000 K": 24.7}, "isochoric_specific_heat_at_298_K_J_per_g_K": 0.702, "mean_on_site_force_constant_N_per_m": {"Ca": 63, "Al": 133, "Si": 134}, "rms_displacement_along_one_axis_at_298_K_Å": {"Ca": 0.1, "Al": 0.127, "Si": 0.1}, "rms_displacement_along_one_axis_at_0_K_Å": {"Ca": 0.054, "Al": 0.062, "Si": 0.056}, "rms_displacement_by_axis_at_298_K_Å": {"Ca": {"c": 0.094, "perpendicular to c": 0.102}, "Al": {"c": 0.19, "perpendicular to c": 0.079}, "Si": {"c": 0.134, "perpendicular to c": 0.078}}}, "structure": {"cell": {"a": 4.193, "c": 4.396}, "sites": [["Ca", "1a", 0, 0, 0], ["Al", "1d", "1/3", "2/3", 0.5], ["Si", "1f", "2/3", "1/3", 0.5]], "relaxed_in": "r²SCAN", "starting_structure": "a calculated one from the Materials Project"}, "ground_state": {"method": "r²SCAN", "program": "dft", "energy_above_hull_meV_per_atom": 0, "magnetic_order": "none"}, "notes_on_the_results": {"notes": ["The zone's boundary is listed only where a wave doubles the cell. The softest mode there has 78% of its kinetic energy on Al and 21% on Ca. Al moves furthest."]}, "run_times": {"this_property": ["r²SCAN single point (3 atoms, 3,072 k-points): 19 s on 4 vCPUs (Intel Xeon).", "r²SCAN single point, 42 runs: from 11 s (3 atoms, 3,072 k-points) to 86 s (12 atoms, 768 k-points) on 16 vCPUs, summing to 21 min.", "phonopy, phonon spectrum and thermal properties from given force constants (3 atoms): 1 s on 4 vCPUs (AMD EPYC).", "phonopy, phonon density of states from given force constants (3 atoms): 1 s on 4 vCPUs (AMD EPYC).", "phonopy, phonon dispersion from given force constants (3 atoms): 1 s on 4 vCPUs (AMD EPYC).", "Together these used 5.5 vCPU-hours."]}}